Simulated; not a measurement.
{"subject": "Diffusion of one Ru adatom on Rh(111) under 1.5% of biaxial compression", "series": ["Adatoms on Rh(111) under 1.5% of biaxial compression, in which the adatom changes", "Ru adatoms on Rh(111), under strain, in which the biaxial strain changes"], "substrate": "The cell has Rh₆₄ and one adatom, in 10.53 × 10.53 Å at 60°, and is 22.1 Å high. It was cut from the fcc crystal (a = 3.780 Å in PBEsol), with close-packed rows along x, and its lowest 32 atoms are held. The clean slab was relaxed in each semilocal method, also from one random shake, which found nothing lower by over 0.02 eV. No other reconstruction was tried, whatever the real face does.", "method": {"PBEsol": "Plane-wave PAW in the DFT code, with a cutoff of 420 eV (the middle of a smooth one), 3 × 3 k-points centred on Γ, Gaussian smearing of 0.15 eV extrapolated to zero, and a dipole correction. Spin is collinear, with a free moment. Each site and saddle is converged to 0.03 eV/Å on DFT's own forces, and each saddle's DFT curvature along its path is negative or nearly zero, unless a doubt says otherwise. Forces had an SCF tolerance of 1e-6 eV an atom, which is looser than the default. Each energy had the default, and the program's search for lower electronic states. In a magnetic slab that search keeps the order of the slab's moments.", "r²SCAN+rVV10": "Converged in the same way at its own lattice constant (+0.2%), with a cutoff of 450 eV. Its points began at PBEsol's, and it had no search of its own for other sites or paths.", "RPBE": "Converged in the same way at its own lattice constant (+1.9%), with a cutoff of 420 eV. Its points began at PBEsol's, and it had no search of its own for other sites or paths.", "search": "The learned potential PET-MAD-S v1.6.0 and then PET-OMat-S v1.0.0, corrected to this case's 11 PBEsol points, proposed the structures. From 6 unlike places it found 2 sites and traced 2 paths between sites, and 4 exchanges with one surface atom, of which DFT followed the lowest if it came within about 0.6 eV of the hops. Every energy here is DFT's, but which sites a saddle joins, and the stability of each point in other directions, rest on that corrected potential. An exchange that DFT didn't follow can still end far below the adatom's lowest site.", "left_out": "The energies have no zero-point or thermal part, and no spin–orbit coupling. The cell is neutral, and the surface has no defects but those named."}, "known_errors": ["No measurement on a strained, capped, alloyed or partly covered metal was compared. Against 87 measured barriers on flat faces, mostly of metals, r²SCAN+rVV10's median error is 26% (0.08 eV), more often too high than too low, which misses our mark of 20%. Between cases that share an adatom or a substrate and differ by over 0.1 eV, it has the right order in 169 of 186 pairs, with a mean error of 47% of the mean difference. The measurements have errors too, and those of different laboratories sometimes differ severalfold. On the 67 that all three have, the median errors are 25% in r²SCAN+rVV10, 26% in PBEsol and 19% in RPBE.", "Against 26 measured adsorption energies of metal atoms, nearly all on metals, r²SCAN+rVV10's median error is 26% (0.53 eV; always guessing the measured median gives 15%), and it binds too strongly in 21. That misses our mark of 10%.", "A harder search from other starts, begun on another potential, was made for 24 random cases of this sort. It changed none of 31 barriers by over 0.03 eV, and 2 more had a value in only one of the searches. Rearranged structures are only met by chance, and it met one over 0.1 eV below the usual search's lowest in 1 of those cases. In one its lowest site was 1.6 eV (20%) higher.", "In 15 random cases on flat metals, two more layers with a finer k-mesh and more vacuum changed barriers by a mean of 0.01 eV (2% of their mean size) and at most 0.03 eV, and adsorption energies by a mean of 0.04 eV (1% or less of their mean size) and at most 0.14 eV. In 1 case the larger cell gave no barrier. In one more the two cells' lowest sites were unlike structures, 2.8 eV apart.", "In 11 random cases on flat metals, a wider cell changed barriers by a mean of 0.01 eV (3% of their mean size) and at most 0.07 eV, and adsorption energies by a mean of 0.04 eV (1% of their mean size) and at most 0.11 eV. In one more the two cells' lowest sites were unlike structures, 1.1 eV apart."], "meanings": "An adsorption energy is from the clean slab and the free atom, and is negative where the atom binds. A barrier for hopping is the highest saddle on the lowest route that was found from the adatom's lowest site to a copy of it, less that site's energy. A structure counts as rearranged, and not as a site, if an atom of the slab has left its place, or if the adatom lies over 2 Å below where it would touch the slab from above (by covalent radii).", "doubts": ["Some of these results are doubtful; see the notes after them."], "energies_eV": {"barrier for hopping, in the easiest direction": {"PBEsol": 0.181, "r²SCAN+rVV10": 0.136, "RPBE": 0.151}, "adsorption energy": {"PBEsol": -5.255, "r²SCAN+rVV10": -4.565, "RPBE": -3.924}}, "agreement_between_methods": ["The barrier for hopping spans 0.045 eV among these 3 methods, or 29% of their mean size.", "The adsorption energy spans 1.331 eV among these 3 methods, or 29% of their mean size.", "They agree on the sign of each energy that more than one of them gives."], "rates_per_second": {"about": "At 25, 100, 250 and 400 °C, for crossing one copy of that saddle from the site that its barrier counts from, by transition-state theory with no tunnelling or recrossing. Every method takes PBEsol's prefactors, which treat the adatom alone, on a held slab, as a quantum harmonic oscillator. The prefactors haven't been checked against measurements, and an error of 0.1 eV in a barrier changes a rate 49-fold at 25 °C and 5.6-fold at 400 °C.", "hopping, in the easiest direction": {"prefactor": "2.3e12, 2.3e12, 2.3e12, 2.3e12 (from vibrations of 3.0, 3.0 and 5.7 THz at the site, and 3.7 and 6.0 THz across the saddle)", "note": "The barrier is under 3 kT from 400 °C in r²SCAN+rVV10 and RPBE. The motion is then no longer by separate hops, and the rate is only a scale.", "PBEsol": "2.0e9, 8.3e9, 4.2e10, 1.0e11", "r²SCAN+rVV10": "1.2e10, 3.4e10, 1.1e11, 2.2e11", "RPBE": "6.5e9, 2.1e10, 8.1e10, 1.7e11", "fastest_over_slowest": "5.8, 4.1, 2.7, 2.2"}}, "routes_in_PBEsol": {"barrier for hopping, in the easiest direction": "Routes of this height span the whole plane. On the corrected potential one of them has 2 moves, of 1.5 and 1.5 Å, and advances by (-2.6, 0.0) Å."}, "sites_and_saddles_in_PBEsol": {"lowest site": {"place": "an hcp hollow (above an atom of the second layer)", "nearest_neighbours_A": "3 Rh at 2.39", "height_over_the_clean_slab's_outermost_atom_A": 1.83, "most_displaced_atom_of_the_slab": "Rh, by 0.10 Å", "adatom's_Bader_charge_e": 0.2, "adatom's_Hirshfeld_moment_muB": 1.55, "cell's_moment_muB": 2.44, "change_in_the_work_function_eV": -0.6, "atoms_around_the_adatom_A": "Ru 0.00 0.00 0.00; Rh -1.39 0.80 -1.77; Rh 1.39 0.80 -1.77; Rh 0.00 -1.60 -1.77; Rh 0.00 3.05 -1.81; Rh -2.64 -1.53 -1.81; Rh 2.64 -1.53 -1.81; Rh 0.00 0.00 -3.99"}, "saddle of the hop": {"energy_over_the_lowest_site_eV": 0.181, "place": "a bridge", "nearest_neighbours_A": "2 Rh at 2.34", "height_over_the_clean_slab's_outermost_atom_A": 1.88, "most_displaced_atom_of_the_slab": "Rh, by 0.10 Å", "adatom's_Bader_charge_e": 0.21, "adatom's_Hirshfeld_moment_muB": 1.8, "cell's_moment_muB": 2.31, "change_in_the_work_function_eV": -0.6, "adatom's_rough_share_of_the_motion_along_the_path": 0.97, "atoms_around_the_adatom_A": "Ru 0.00 0.00 0.00; Rh -1.41 -0.04 -1.86; Rh 1.41 -0.04 -1.86; Rh 0.00 2.19 -1.78; Rh 0.00 -2.31 -1.80; Rh -2.65 2.24 -1.86; Rh 2.65 2.24 -1.86; Rh 2.65 -2.35 -1.87; Rh -2.65 -2.35 -1.87; Rh 0.00 -0.83 -4.05"}, "other site 1": {"energy_over_the_lowest_site_eV": 0.045, "place": "an fcc hollow (above no atom of the second layer)", "nearest_neighbours_A": "3 Rh at 2.40", "height_over_the_clean_slab's_outermost_atom_A": 1.9, "most_displaced_atom_of_the_slab": "Rh, by 0.09 Å", "adatom's_Bader_charge_e": 0.21, "adatom's_Hirshfeld_moment_muB": 1.63, "cell's_moment_muB": 2.22, "change_in_the_work_function_eV": -0.61, "atoms_around_the_adatom_A": "Ru 0.00 0.00 0.00; Rh -1.36 -0.78 -1.82; Rh 0.00 1.57 -1.82; Rh 1.36 -0.78 -1.82; Rh -2.65 1.53 -1.88; Rh 0.00 -3.05 -1.88; Rh 2.65 1.53 -1.88"}}, "clean_surface": {"work_function_eV": {"PBEsol": 5.33, "r²SCAN+rVV10": 5.27, "RPBE": 4.99}, "top_layer's_d_band_centre_from_the_Fermi_level_eV": {"PBEsol": {"Rh": -1.96}}, "largest_Hirshfeld_moment_of_an_atom_muB": {"PBEsol": 0.0, "r²SCAN+rVV10": 0.38, "RPBE": 0.0}}, "free_atom": {"moment_muB": {"PBEsol": 4.0, "r²SCAN+rVV10": 4.0, "RPBE": 4.0}}, "notes_on_the_results": {"doubts": ["For the other site 1, the program warned in r²SCAN+rVV10 that it couldn't confirm the electronic state as the lowest.", "The clean slab is magnetic in r²SCAN+rVV10 (up to 0.38 μB on an atom), but not in PBEsol and RPBE. That magnetism may be an error of the functional, which its values then carry."]}, "run_times": ["r²SCAN+rVV10 relaxation of a bulk metal in the DFT code (1 atoms): 9 s on 8 vCPUs (AMD EPYC).", "r²SCAN+rVV10 relaxation of a clean slab (64 atoms): 1,171 s on 16 vCPUs (AMD EPYC).", "PBEsol relaxation of a bulk metal in the DFT code (1 atoms): 8 s on 8 vCPUs (AMD EPYC).", "PBEsol relaxation of a clean slab, 2 runs (64 atoms): 50 to 258 s each on 16 vCPUs (AMD EPYC).", "search for sites and paths on the learned potential PET-MAD-S v1.6.0 (65 atoms): 174 s on 8 vCPUs (Intel Xeon).", "PBEsol single points that steer the search in the DFT code, 2 runs (65 atoms): 162 to 285 s each on 16 vCPUs (AMD EPYC 9755, Intel Xeon).", "search for sites and paths on the learned potential PET-OMat-S v1.0.0, corrected to the DFT points so far, 2 runs (65 atoms): 107 to 113 s each on 8 vCPUs (AMD EPYC, Intel Xeon).", "PBEsol points that settle a minimum, and its search for lower states, in the DFT code, 2 runs (65 atoms): 285 to 352 s each on 16 vCPUs (Intel Xeon, Intel Xeon 6975P-C).", "PBEsol points that settle a saddle, and its search for lower states, in the DFT code (65 atoms): 255 s on 16 vCPUs (AMD EPYC).", "PBEsol single point of a clean slab, with the search for lower states, in the DFT code (64 atoms): 338 s on 16 vCPUs (AMD EPYC).", "PBEsol states of a free atom in the DFT code (1 atoms): 14 s on 8 vCPUs (AMD EPYC).", "PBEsol single points for the adatom's vibrations in the DFT code, 2 runs (65 atoms): 358 to 535 s each on 16 vCPUs (Intel Xeon).", "r²SCAN+rVV10 single point of a clean slab, with the search for lower states, in the DFT code (64 atoms): 376 s on 16 vCPUs (AMD EPYC).", "r²SCAN+rVV10 states of a free atom in the DFT code (1 atoms): 40 s on 8 vCPUs (AMD EPYC).", "r²SCAN+rVV10 points that settle a minimum, and its search for lower states, in the DFT code, 2 runs (65 atoms): 1,042 to 2,400 s each on 16 vCPUs (Intel Xeon, Intel Xeon 6975P-C).", "r²SCAN+rVV10 points that settle a saddle, and its search for lower states, in the DFT code (65 atoms): 1,410 s on 16 vCPUs (Intel Xeon).", "RPBE relaxation of a bulk metal in the DFT code (1 atoms): 8 s on 8 vCPUs (AMD EPYC).", "RPBE relaxation of a clean slab, 2 runs (64 atoms): 40 to 307 s each on 16 vCPUs (AMD EPYC, Intel Xeon).", "RPBE single point of a clean slab, with the search for lower states, in the DFT code (64 atoms): 496 s on 16 vCPUs (Intel Xeon).", "RPBE states of a free atom in the DFT code (1 atoms): 16 s on 8 vCPUs (AMD EPYC).", "RPBE points that settle a minimum, and its search for lower states, in the DFT code, 2 runs (65 atoms): 203 to 590 s each on 16 vCPUs (AMD EPYC, Intel Xeon).", "RPBE points that settle a saddle, and its search for lower states, in the DFT code (65 atoms): 306 s on 16 vCPUs (AMD EPYC)."]}